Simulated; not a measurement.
{"formula": "Zn2GaO2N", "space_group": "Cmc2_1", "property": "point defect", "of": {"defect": "Ga on Zn's site"}, "method": {"name": "HSE06 supercell at one k-point, with the atoms held where r²SCAN left them after a search in PBEsol, and corrected for its size", "program": "VASP 6.6.1, with our DFT code for the band gap and the permittivities, and pydefect 0.10.1 for the correction", "known_error": "This sort of defect wasn't checked systematically, but donors' levels deeper than 0.1 eV were 0.3 eV from measured ones on average, and anion vacancies' 0.5 eV."}, "notes": ["Charges from +1 to −1 were calculated, in a supercell of 72 atoms whose images lie 9.6 Å apart. There, at one mean-value k-point, away from Γ, VASP relaxed ten defect structures with PBEsol, and then, with r²SCAN, the best at each charge that the defect held. A relaxation stops, often at its first step in the second functional, once it is predicted to gain under 4 meV more in the first or 8 meV in the second, and that gain is counted. One that runs out of steps may have up to 50 meV left. The size correction (after Kumagai and Oba) uses a static permittivity of 9.2 to 10.6 by axis.", "Only the nearest neighbours are listed, so longer bonds may be left out.", "The remaining notes are on the crystal's structure and ground state.", "The gap of an oxide of Zn, Cd, In or tetravalent Sn in r²SCAN is often half the real one."], "caution": "Some of these results are doubtful; see the notes after them.", "values": {"host_band_gap_eV": 2.64, "stable_charges": [1, 0], "transition_levels": [{"charges": "+1/0", "above_valence_band_eV": 2.61, "below_conduction_band_eV": 0.03, "kind": "shallow donor"}]}, "structure": {"cell": {"a": 9.607, "b": 5.59, "c": 5.229}, "sites": [["Zn", "8b", 0.1613, 0.1707, 0], ["Ga", "4a", 0, 0.3443, 0.4941], ["O", "8b", 0.1602, 0.1729, 0.6118], ["N", "4a", 0, 0.3433, 0.1331]], "relaxed_in": "r²SCAN", "starting_structure": "a calculated one from the Alexandria database"}, "ground_state": {"method": "r²SCAN", "program": "our DFT code", "energy_above_hull_meV_per_atom": 18, "magnetic_order": "none"}, "notes_on_the_results": {"notes": ["VASP then ran HSE06 on two of the defect's structures and on the perfect cell, with the atoms held. Those are the states that were stable in r²SCAN or might become so, and the hybrid hasn't tested any other charge. The valence-band top is the perfect cell's highest level, moved by r²SCAN's step from its k-point to the true top, and the gap of 2.6 eV is HSE06's by our DFT code.", "As the Fermi level rises through the gap, the defect's charge goes from +1 to 0. (+1/0) is shallow: no deeper state of its electron was found, and a hydrogen-like model with a calculated band mass of 0.2 free-electron masses binds it by roughly 0.028 eV. No negative state was found to be stable in the gap.", "Counting from the valence-band top, the study from r²SCAN's energies, in the same gap, has (+1/0) shallow, about 0.028 eV from the conduction-band bottom by a hydrogen-like model.", "At a charge of +1, it has 1 N at 1.88 Å and 3 O at 1.91 Å, where Zn had 1 N at 1.95 Å and 3 O at 2.02 Å.", "In HSE06 some of the charge is in a band at a charge of 0, so that state is left out.", "At a charge of −1 the extra electrons spread widely from each of the search's usual starting structures that settled in PBEsol, whose conduction band lies too low. So four distorted starting structures were relaxed again at a k-point where that band lies 1.26 eV higher. None gave a settled structure with those electrons localised in the gap. A DX centre isn't ruled out.", "These further numbers aren't settled. A state at a charge of 0 isn't counted, since some of the charge is in a band. If it is counted, then by HSE06's own states, at +1 and 0, (+1/0) lies 0.56 eV inside the conduction band. The energy of so spread an electron depends on the cell. At its one k-point, the perfect crystal's lowest empty level lies 0.96 eV above the conduction-band bottom, and the electron gains up to 0.16 eV by exchange with itself.", "A shallow level's depth isn't the hybrid's own, since the model takes its mass and permittivity from the study in r²SCAN. HSE06 often makes so wide a gap too narrow, by a few tenths of an eV or, in the widest, by over 2 eV, so levels may lie further from one edge or both than is given, and one just inside the true gap may be missed."]}, "run_times": {"this_property": ["Our DFT code, r²SCAN single point (12 atoms, 72 k-points): 18 s on 4 vCPUs (AMD EPYC 7R43).", "Our DFT code, HSE06 single point (12 atoms, 64 k-points): 21 s on 16 vCPUs (AMD EPYC).", "Our DFT code, r²SCAN single point with band energies (12 atoms, 126 k-points, bands at 4 k-points): 10 s on 4 vCPUs (Intel Xeon Platinum 8375C).", "Our DFT code, r²SCAN DFPT Γ-point phonons, permittivity and Born charges with their ground state (12 atoms, 5×5×5 k-mesh, further k-points of its own for the field's response): 4.1 min on 4 vCPUs (Intel Xeon Platinum 8488C).", "pydefect, finite-size charge corrections, 10 runs: 2 to 3 s each on 4 vCPUs (AMD EPYC), summing to 27 s.", "Its runs, timed or not, include those on the perfect crystal, and the semilocal search for the defect's structures."]}}